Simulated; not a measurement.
{"material": "Pm-3m Ti₃AlN(100) on P6₃/mmc Be(0001)", "family": "joints between two conductors", "design": {"substrate": "Be", "film": "Ti3AlN", "fit": 1}, "method": "One abrupt interface between two stoichiometric slabs in vacuum, at 0 K, with the film strained to the substrate. Indices are on the axes of each space group's standard setting. Each crystal was relaxed beforehand in r²SCAN+rVV10 in VASP. The learned potential PET-MAD ranked its faces and endings, and with D3 chose the arrangement, and but for magnetic metals and some other magnets set the film's thinning and inner displacements and each slab's far face, which DFT holds as they are. r²SCAN+rVV10 in our DFT code (PAW, 480 eV, dipole correction) relaxed up to 6 Å on each side of the interface, and the same atoms of each slab alone, for up to three pairs of endings. The values are those of the pair with the highest work of separation less the cost of its two cuts, which is the potential's less what the bare slabs gain in DFT.", "check_against_measurements": {"summary": "The works were compared with published values for 30 pairs. The 6 pairs of solid elements, whose values rest on estimated surface energies, were 0.27 J/m² off (root mean square), but the 24 of a metal on a carbide, nitride or boride, mostly measured as liquid drops and then raised by 28% (the median by which the solid metals' calculated surface energies exceed their liquids' measured surface tensions), were 1.3 J/m² too high on average, and their differences hardly beat predicting none (1.15 against 1.26 J/m²). The work functions of 41 faces, nearly all of elements, were 0.31 eV off, and 0.11 eV too low on average. Works between other compounds, and the distance, are unchecked. About a fifth of the library was added after this comparison: most of its magnets, ordered alloys and semimetals, every crystal of over 24 atoms, and those with Pr, Nd or a noble gas.", "properties": {"work of separation": {"bar": "missed, with an error in a change of 1.18 J/m², against a bar of 0.45 and 1.44 for predicting no change", "least_change_taken_as_resolved": "1.45 J/m²"}, "contact potential": {"bar": "missed, with an error in a change of 0.41 eV, against a bar of 0.30 and 0.82 for predicting no change", "least_change_taken_as_resolved": "0.45 eV"}}}, "warnings": ["Nothing tests how far the two crystals would react in time, or whether this interface could be grown. Other faces, endings or oxygen contents can give very different values."], "substrate": {"formula": "Be", "space_group": "P6_3/mmc", "lattice_lengths_A": [2.261, 2.261, 3.574], "face": "(0001)", "cells_in_the_ending": 1, "outer_planes_before_relaxing": "Be, Be at 1.8 Å", "bare_work_function_eV": 5.4}, "film": {"formula": "Ti3AlN", "space_group": "Pm-3m", "lattice_lengths_A": [4.11, 4.11, 4.11], "face": "(100)", "cells_in_the_ending": 1, "outer_planes_before_relaxing": "TiAl, Ti₂N at 2.1 Å", "on_the_relaxed_bare_face": "each element's outermost atom lies at a depth of 0.0 Å for Ti, 0.0 Å for Al and 2.0 Å for N", "note": "The lattice lengths are the unstrained crystal's, and the bare levels the strained film's.", "bare_work_function_eV": 4.18}, "fit": "4 cells of Ti₃AlN(100) on 15 of Be(0001), with [001] along [7-5-20], in 66.4 Å² and 150 atoms; the film is strained by +1.1% and −2.7% in the plane and +1.1% along its normal", "values": {"work_of_separation_J_per_m2": 3.21, "shortest_distance_across_A": 2.38, "contact_potential_eV": -1.22}, "standard_errors": {"work_of_separation_J_per_m2": 0.16, "contact_potential_eV": 0.22, "shortest_distance_across_A": 0.31}, "definitions": {"work_of_separation_J_per_m2": "The energy to part the interface into two relaxed slabs, with the film still strained.", "shortest_distance_across_A": "The shortest distance between an atom of the substrate and one of the film.", "contact_potential_eV": "The film's work function less the substrate's, on the bare faces that join.", "standard_errors": "Rough allowances for tied endings, a field in a slab, charge in r²SCAN's bands or a semimetal's gap on the k-mesh. They aren't statistical, and leave out the method's own error."}, "search": ["the learned potential PET-MAD, with D3's dispersion, relaxed 32 placings of 2 pairs of endings, and has a work of separation of 3.15 J/m² for this one", "Be ends, before relaxing and in one cell of its face, in Be, Be at 1.8 Å", "Ti₃AlN ends, before relaxing and in one cell of its face, in TiAl, Ti₂N at 2.1 Å"], "other_endings": ["in the same DFT with Ti₃AlN ending in Ti₂N, TiAl at 2.1 Å, which ranks 0.34 J/m² behind: contact potential −1.65 eV and work of separation 2.89 J/m², with a bare work function of 3.75 eV for Ti₃AlN and N–Be nearest across (its joined cell's furthest atom, of Be, moved 0.79 Å)", "another pair of endings ties with the first, in this ranking or in the potential's alone, so its values could have come first"], "bonding": "shortest distance across 2.38 Å (Ti–Be, the film's atom first); contacts within 1.17 times their covalent radii and 0.7 Å of both atoms' shortest: Ti–Be 18.1 per nm² at 2.38–2.79 Å, Al–Be 6.0 per nm² at 2.40–2.53 Å", "structure": {"cell_A": [[-2.261, 7.834, 0.0], [-7.915, -1.958, 0.0], [0.0, 0.0, 35.84]], "symbols": "Be Be Be Be Be Be Be Be Be Be Be Be Be Be Be Be Be Be Be Be Be Be Be Be Be Be Be Be Be Be Be Be Be Be Be Be Be Be Be Be Be Be Be Be Be Be Be Be Be Be Be Be Be Be Be Be Be Be Be Be Be Be Be Be Be Be Be Be Be Be Be Be Be Be Be Be Be Be Be Be Be Be Be Be Be Be Be Be Be Be Ti Ti N Ti Al Ti Ti N Ti Al Ti Ti N Ti Al Ti Ti N Ti Al Ti Ti N Ti Al Ti Ti N Ti Al Ti Ti N Ti Al Ti Ti N Ti Al Ti Ti N Ti Al Ti Ti N Ti Al Ti Ti N Ti Al Ti Ti N Ti Al", "substrate_atoms": 90, "positions_from_the_learned_potential_A": [[-6.79, 1.31, 7.1], [-5.65, 0.66, 8.93], [-6.78, 1.31, 10.72], [-5.65, 0.66, 12.47], [-6.81, 1.32, 14.23], [-5.71, 0.69, 15.86], [-7.92, 3.26, 7.1], [-6.78, 2.61, 8.93], [-7.91, 3.27, 10.72], [-6.78, 2.62, 12.51], [-7.91, 3.26, 14.28], [-6.79, 2.66, 16.39], [-9.05, 5.22, 7.1], [-7.91, 4.57, 8.93], [-9.04, 5.22, 10.72], [-7.91, 4.57, 12.48], [-9.05, 5.23, 14.27], [-7.85, 4.59, 15.9], [-4.52, 1.31, 7.1], [-3.39, 0.66, 8.93], [-4.52, 1.31, 10.72], [-3.39, 0.65, 12.49], [-4.51, 1.31, 14.25], [-3.43, 0.67, 16.15], [-5.65, 3.26, 7.1], [-4.52, 2.61, 8.93], [-5.65, 3.27, 10.72], [-4.52, 2.61, 12.5], [-5.67, 3.25, 14.35], [-4.5, 2.53, 16.15], [-6.79, 5.22, 7.1], [-5.65, 4.57, 8.93], [-6.78, 5.22, 10.72], [-5.65, 4.57, 12.5], [-6.76, 5.23, 14.23], [-5.65, 4.62, 16.18], [-5.65, -0.65, 7.1], [-6.78, 6.53, 8.93], [-5.65, -0.65, 10.72], [-6.78, 6.53, 12.5], [-5.65, -0.66, 14.25], [-6.81, 6.56, 16.16], [-2.26, 1.31, 7.1], [-1.13, 0.66, 8.93], [-2.26, 1.31, 10.72], [-1.12, 0.65, 12.5], [-2.25, 1.28, 14.23], [-1.17, 0.63, 16.2], [-3.39, 3.26, 7.1], [-2.26, 2.61, 8.93], [-3.39, 3.27, 10.72], [-2.26, 2.61, 12.48], [-3.4, 3.26, 14.27], [-2.24, 2.55, 15.88], [-4.52, 5.22, 7.1], [-3.39, 4.57, 8.93], [-4.52, 5.22, 10.72], [-3.39, 4.57, 12.5], [-4.52, 5.21, 14.3], [-3.4, 4.51, 16.1], [-3.39, -0.65, 7.1], [-4.52, 6.53, 8.93], [-3.39, -0.65, 10.72], [-4.52, 6.53, 12.5], [-3.39, -0.66, 14.32], [-4.48, 6.51, 16.09], [-7.92, -0.65, 7.1], [-6.78, -1.3, 8.93], [-7.91, -0.65, 10.72], [-6.78, -1.3, 12.5], [-7.91, -0.63, 14.35], [-6.69, -1.28, 16.15], [-1.13, 3.26, 7.1], [-7.91, 0.66, 8.93], [-1.13, 3.27, 10.72], [-7.92, 0.65, 12.51], [-1.12, 3.26, 14.27], [-7.95, 0.64, 16.4], [-2.26, 5.22, 7.1], [-9.05, 2.61, 8.93], [-2.26, 5.22, 10.72], [-9.05, 2.61, 12.5], [-2.26, 5.22, 14.29], [-9.1, 2.64, 16.13], [-3.39, 7.18, 7.1], [-2.26, 6.53, 8.93], [-3.39, 7.18, 10.72], [-2.26, 6.53, 12.49], [-3.38, 7.19, 14.29], [-2.22, 6.57, 16.08], [-5.26, 5.36, 28.4], [-2.71, 3.89, 28.4], [-3.28, 5.85, 28.74], [-3.28, 5.85, 26.52], [-4.69, 3.4, 26.52], [-5.26, 5.35, 24.45], [-2.71, 3.89, 24.45], [-3.28, 5.85, 24.44], [-3.28, 5.85, 22.4], [-4.69, 3.4, 22.39], [-5.27, 5.36, 20.32], [-2.72, 3.89, 20.34], [-3.28, 5.85, 20.34], [-3.16, 5.78, 18.29], [-4.83, 3.48, 18.33], [-4.13, 1.44, 28.4], [-1.58, -0.03, 28.4], [-2.15, 1.93, 28.74], [-2.15, 1.93, 26.52], [-3.56, -0.52, 26.52], [-4.13, 1.44, 24.45], [-1.58, -0.03, 24.45], [-2.15, 1.93, 24.44], [-2.16, 1.93, 22.38], [-3.56, -0.52, 22.39], [-4.12, 1.44, 20.31], [-1.6, -0.02, 20.32], [-2.15, 1.94, 20.29], [-2.33, 2.13, 18.21], [-3.41, -0.6, 18.28], [-9.21, 4.38, 28.4], [-6.67, 2.91, 28.4], [-7.23, 4.87, 28.74], [-7.24, 4.87, 26.52], [-8.65, 2.42, 26.52], [-9.21, 4.37, 24.45], [-6.67, 2.91, 24.45], [-7.24, 4.87, 24.44], [-7.24, 4.88, 22.38], [-8.64, 2.41, 22.39], [-9.22, 4.38, 20.35], [-6.65, 2.91, 20.35], [-7.25, 4.87, 20.29], [-7.48, 4.93, 18.22], [-8.5, 2.34, 18.41], [-8.08, 0.46, 28.4], [-5.54, -1.01, 28.4], [-6.1, 0.95, 28.74], [-6.1, 0.95, 26.52], [-7.52, -1.5, 26.52], [-8.08, 0.46, 24.45], [-5.54, -1.01, 24.45], [-6.1, 0.95, 24.44], [-6.07, 0.93, 22.38], [-7.52, -1.49, 22.39], [-8.08, 0.45, 20.35], [-5.53, -1.01, 20.31], [-6.09, 0.94, 20.28], [-5.86, 0.8, 18.21], [-7.67, -1.42, 18.34]], "relaxed_positions_A": [[-6.79, 1.31, 7.1], [-5.65, 0.66, 8.93], [-6.78, 1.31, 10.72], [-5.66, 0.66, 12.48], [-6.8, 1.32, 14.26], [-5.69, 0.68, 15.91], [-7.92, 3.26, 7.1], [-6.78, 2.61, 8.93], [-7.91, 3.27, 10.72], [-6.79, 2.62, 12.52], [-7.9, 3.26, 14.3], [-6.79, 2.65, 16.36], [-9.05, 5.22, 7.1], [-7.91, 4.57, 8.93], [-9.04, 5.22, 10.72], [-7.92, 4.58, 12.48], [-9.04, 5.22, 14.28], [-7.87, 4.6, 15.95], [-4.52, 1.31, 7.1], [-3.39, 0.66, 8.93], [-4.52, 1.31, 10.72], [-3.4, 0.66, 12.5], [-4.51, 1.31, 14.27], [-3.42, 0.67, 16.17], [-5.65, 3.26, 7.1], [-4.52, 2.61, 8.93], [-5.65, 3.27, 10.72], [-4.53, 2.62, 12.51], [-5.66, 3.25, 14.36], [-4.5, 2.54, 16.17], [-6.79, 5.22, 7.1], [-5.65, 4.57, 8.93], [-6.78, 5.22, 10.72], [-5.66, 4.57, 12.51], [-6.76, 5.22, 14.25], [-5.65, 4.61, 16.19], [-5.65, -0.65, 7.1], [-6.78, 6.53, 8.93], [-5.65, -0.65, 10.72], [-6.79, 6.53, 12.5], [-5.64, -0.66, 14.27], [-6.8, 6.56, 16.17], [-2.26, 1.31, 7.1], [-1.13, 0.66, 8.93], [-2.26, 1.31, 10.72], [-1.13, 0.66, 12.51], [-2.24, 1.29, 14.25], [-1.16, 0.63, 16.2], [-3.39, 3.26, 7.1], [-2.26, 2.61, 8.93], [-3.39, 3.27, 10.72], [-2.27, 2.62, 12.48], [-3.39, 3.27, 14.28], [-2.25, 2.56, 15.94], [-4.52, 5.22, 7.1], [-3.39, 4.57, 8.93], [-4.52, 5.22, 10.72], [-3.4, 4.58, 12.5], [-4.52, 5.22, 14.3], [-3.41, 4.54, 16.11], [-3.39, -0.65, 7.1], [-4.52, 6.53, 8.93], [-3.39, -0.65, 10.72], [-4.53, 6.54, 12.51], [-3.39, -0.65, 14.33], [-4.5, 6.52, 16.1], [-7.92, -0.65, 7.1], [-6.78, -1.3, 8.93], [-7.91, -0.65, 10.72], [-6.79, -1.3, 12.51], [-7.9, -0.63, 14.36], [-6.7, -1.28, 16.16], [-1.13, 3.26, 7.1], [-7.91, 0.66, 8.93], [-1.13, 3.27, 10.72], [-7.92, 0.66, 12.52], [-1.11, 3.26, 14.29], [-7.95, 0.65, 16.37], [-2.26, 5.22, 7.1], [-9.05, 2.61, 8.93], [-2.26, 5.22, 10.72], [-9.06, 2.62, 12.51], [-2.27, 5.23, 14.29], [-9.11, 2.65, 16.12], [-3.39, 7.18, 7.1], [-2.26, 6.53, 8.93], [-3.39, 7.18, 10.72], [-2.27, 6.54, 12.5], [-3.39, 7.19, 14.3], [-2.25, 6.56, 16.1], [-5.27, 5.36, 28.51], [-2.72, 3.89, 28.5], [-3.29, 5.85, 28.84], [-3.29, 5.85, 26.62], [-4.7, 3.4, 26.63], [-5.27, 5.36, 24.55], [-2.72, 3.89, 24.55], [-3.29, 5.85, 24.54], [-3.28, 5.84, 22.47], [-4.7, 3.4, 22.46], [-5.27, 5.35, 20.4], [-2.72, 3.89, 20.41], [-3.3, 5.85, 20.39], [-3.24, 5.82, 18.33], [-4.79, 3.47, 18.39], [-4.14, 1.44, 28.51], [-1.59, -0.03, 28.5], [-2.15, 1.93, 28.84], [-2.16, 1.93, 26.62], [-3.57, -0.52, 26.63], [-4.14, 1.44, 24.55], [-1.59, -0.03, 24.55], [-2.16, 1.93, 24.54], [-2.16, 1.93, 22.46], [-3.57, -0.52, 22.46], [-4.13, 1.45, 20.4], [-1.59, -0.02, 20.4], [-2.15, 1.93, 20.36], [-2.28, 2.05, 18.29], [-3.47, -0.58, 18.37], [-9.22, 4.38, 28.51], [-6.68, 2.91, 28.5], [-7.24, 4.87, 28.84], [-7.24, 4.87, 26.62], [-8.66, 2.42, 26.63], [-9.22, 4.38, 24.55], [-6.68, 2.91, 24.55], [-7.24, 4.87, 24.54], [-7.25, 4.87, 22.46], [-8.66, 2.42, 22.46], [-9.22, 4.37, 20.41], [-6.68, 2.9, 20.42], [-7.24, 4.86, 20.36], [-7.41, 4.91, 18.3], [-8.55, 2.36, 18.43], [-8.09, 0.46, 28.51], [-5.55, -1.01, 28.5], [-6.11, 0.95, 28.84], [-6.11, 0.95, 26.62], [-7.53, -1.5, 26.63], [-8.09, 0.46, 24.55], [-5.55, -1.01, 24.55], [-6.11, 0.95, 24.54], [-6.11, 0.95, 22.46], [-7.53, -1.5, 22.46], [-8.09, 0.47, 20.42], [-5.56, -1.01, 20.4], [-6.1, 0.94, 20.34], [-5.91, 0.83, 18.27], [-7.63, -1.45, 18.4]], "largest_force_eV_per_A": 0.036}, "run_times": ["structure search with the learned potential PET-MAD and D3 (150 atoms): 267 s on 16 vCPUs (AMD EPYC).", "r²SCAN+rVV10 relaxation of a slab in our DFT code, 5 runs (60 to 150 atoms): 20 to 229 s each on 16 vCPUs (AMD EPYC, Intel Xeon).", "r²SCAN+rVV10 single point of a slab in our DFT code, 5 runs (60 to 150 atoms): 25 to 272 s each on 16 vCPUs (Intel Xeon)."]}